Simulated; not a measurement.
{"formula": "Cr3(PO4)2", "space_group": "P2_1/c", "property": "lattice thermal conductivity", "of": {"temperature_K": 600}, "method": {"name": "the phonons' Boltzmann equation with three-phonon, four-phonon and isotope scattering but none by spins, and wave-like tunnelling between branches, on forces from r²SCAN+U", "program": "The DFT code, phono3py 4.13 and FourPhonon 1.3, with our own scripts for the force constants", "known_error": "In our test of r²SCAN near 300 K on 44 crystals that are bonded in three dimensions, it lay typically 13% above single crystals' measured values and 50% above polycrystals', and one in ten was off by a factor of 2. None of those was a metal or a magnet, or held hydrogen."}, "notes": ["The crystal is taken as perfectly ordered, and any mixing of its elements on one kind of site, as in a solid solution, would usually lower the conductivity, and greatly if their masses differ widely.", "The conductivity is a mean over directions, for the perfect lattice as it is at 0 K, whether or not that survives to this temperature.", "The force constants were fitted to the forces in 36 randomly displaced supercells, with Born charges found by perturbation theory with PBEsol+U, on the crystal as relaxed in that, with a U of 2.8 eV on Cr.", "The strongest bonds set the cubic forces' share, which says little of a loosely held atom.", "The carriers' medians are weighted by the heat that each mode carries, and that of the free path needn't be the product of the other two. These medians follow whichever modes still carry the heat, so more scattering can raise them.", "Branches are counted from the lowest at each wavevector.", "The phonons' mesh has 225 wavevectors, and a listed mode's share of the heat is that of all its equivalent wavevectors together. The modes nearest Γ also stand for the longer waves that the mesh misses, so their shares, and those of the lowest frequencies, depend on the mesh. The four-phonon rates are sampled at random, so the lifetime and share of a mode that is scattered mostly that way can be far off.", "Tunnelling between branches is in the conductivity, and is left out of the shares of the heat and of the medians.", "The grains' walls are taken to scatter every phonon. The values by axis within one grain have the bulk crystal's tunnelling.", "An element's sites are numbered in the order in which the structure lists them.", "The heat capacity and the diffusivity too are the vibrations' alone.", "Wavevectors q are in the reciprocal axes of the conventional cell.", "The remaining notes are on the crystal's structure and ground state.", "In our tests on oxides, the gap in r²SCAN with a U missed measured ones by 0.5 eV on average, and was about as often too wide as too narrow.", "r²SCAN+U can choose the wrong magnetic order, or give one to a crystal that really has none."], "caution": "The crystal's structure or ground state is in some doubt; see the notes after the results.", "values": {"conductivity_W_per_m_K": 3.2, "conductivity_by_axis_W_per_m_K": {"a": 2.8, "b": 2.9, "c": 3.3}, "principal_conductivities_W_per_m_K": [2.8, 2.9, 3.7], "isotopically_pure_conductivity_W_per_m_K": 3.2, "conductivity_in_100_nm_grains_W_per_m_K": 2.7, "conductivity_by_axis_within_one_100_nm_grain_W_per_m_K": {"a": 2.4, "b": 2.4, "c": 2.8}, "frequency_below_which_heat_is_carried_in_100_nm_grains_cm-1": {"50%": 79, "90%": 233}, "percent_of_heat_by_the_lowest_three_branches_in_100_nm_grains": 56, "lattice_thermal_diffusivity_mm2_per_s": 1.0, "isochoric_heat_capacity_MJ_per_m3_K": 3.07, "heat_carriers": {"median_free_path_nm": 15, "median_speed_km_per_s": 3.1, "median_lifetime_ps": 3.7, "percent_of_heat_capacity_that_carries_half_the_heat": 0.75}, "frequency_below_which_heat_is_carried_cm-1": {"50%": 72, "90%": 209}, "percent_of_heat_by_frequency_cm-1": {"0 to 50": 28, "50 to 100": 39, "100 to 150": 15, "150 to 200": 7, "200 to 250": 3, "250 to 300": 2, "300 to 350": 1, "over 350": 4}, "percent_of_heat_by_branch": {"1": 24, "2": 21, "3": 18, "4": 5, "5": 7, "6": 2, "7 to 78": 23}, "modes_that_carry_the_most_heat": [{"branch": 3, "at": "q = (0, 1/5, 0)", "equivalent_wavevectors": 2, "frequency_cm-1": 46, "speed_km_per_s": 6.4, "lifetime_ps": 9.9, "percent_of_heat": 2.8}, {"branch": 3, "at": "q = (1/9, 0, −1/5)", "equivalent_wavevectors": 2, "frequency_cm-1": 53, "speed_km_per_s": 5.9, "lifetime_ps": 8.5, "percent_of_heat": 2.6}, {"branch": 2, "at": "q = (0, 1/5, 0)", "equivalent_wavevectors": 2, "frequency_cm-1": 28, "speed_km_per_s": 3.9, "lifetime_ps": 24, "percent_of_heat": 2.6}, {"branch": 1, "at": "q = (0, 0, 1/5)", "equivalent_wavevectors": 2, "frequency_cm-1": 29, "speed_km_per_s": 2.9, "lifetime_ps": 28, "percent_of_heat": 2.2}, {"branch": 1, "at": "q = (0, 1/5, 1/5)", "equivalent_wavevectors": 4, "frequency_cm-1": 39, "speed_km_per_s": 3.2, "lifetime_ps": 14, "percent_of_heat": 2.2}, {"branch": 1, "at": "q = (1/9, 0, −1/5)", "equivalent_wavevectors": 2, "frequency_cm-1": 34, "speed_km_per_s": 3.9, "lifetime_ps": 15, "percent_of_heat": 2.1}, {"branch": 1, "at": "q = (1/9, 1/5, −1/5)", "equivalent_wavevectors": 4, "frequency_cm-1": 36, "speed_km_per_s": 3.1, "lifetime_ps": 15, "percent_of_heat": 2.0}, {"branch": 2, "at": "q = (1/9, 1/5, −1/5)", "equivalent_wavevectors": 4, "frequency_cm-1": 43, "speed_km_per_s": 5.1, "lifetime_ps": 5.3, "percent_of_heat": 2.0}], "heat_capacity_weighted_anharmonic_linewidth_percent_of_frequency": 3.4, "cubic_forces_at_classical_thermal_displacements_percent_of_harmonic": 19, "four_phonon_percent_of_heat_carrying_phonons_scattering": 17, "tunnelling_percent_of_conductivity": 19}, "structure": {"cell": {"a": 4.97, "b": 9.514, "c": 8.099, "beta": 126.84}, "sites": [["Cr", "2a", 0, 0, 0], ["Cr", "4e", 0.2042, 0.1217, 0.6505], ["P", "4e", 0.3421, 0.6814, 0.3496], ["O", "4e", 0.0971, 0.5842, 0.1629], ["O", "4e", 0.2171, 0.6696, 0.817], ["O", "4e", 0.3124, 0.1768, 0.1141], ["O", "4e", 0.3835, 0.6154, 0.5397]], "relaxed_in": "r²SCAN+U (U = 1 eV on Cr)", "starting_structure": "a calculated one from the Materials Project"}, "ground_state": {"method": "r²SCAN+U", "program": "dft", "energy_above_hull_meV_per_atom": 41, "magnetic_order": "antiferromagnetic"}, "notes_on_the_results": {"notes": ["The direction of the lowest principal value lies 4° from a.", "The forces are those of the antiferromagnetic state that was calculated, at 0 K. Its spins or orbitals then have less symmetry than the crystal, so the fit averages the force constants over their domains, and misses the harmonic forces by 0.2%. Heat that the spins carry is left out, and so is their scattering of phonons. That scattering would lower the lattice's part, above all where the spins are disordered. In our test at 300 K, MnF₂, MnO and MnTe, and NiO and Fe₂O₃ with a U, came out at 0.7 to 1.4 times their measured conductivities, but Cr₂O₃ at 3.4 times.", "The conductivity would be 20% higher without four-phonon scattering, and unchanged in the relaxation-time approximation.", "Our own correction for the longest sound waves, which phono3py's mesh samples poorly, gives 13% of the conductivity.", "Tunnelling isn't calculated again for the mean values without four-phonon scattering, with one isotope of each element and in grains, but is held at 0.60 W/(m K).", "By the fitted force constants, the lowest optical mode at Γ is 74 cm⁻¹, with 63% of its kinetic energy on Cr (36% on Cr2 and 26% on Cr1) and 27% on O (12% on O4); and the lowest mode of the waves that double the cell, at q = (0, 1/2, 0), is 50 cm⁻¹, with 51% of its kinetic energy on Cr (32% on Cr2 and 19% on Cr1), 34% on O and 15% on P.", "A separate calculation of its harmonic spectrum, by frozen waves, found no imaginary mode at its own wavevectors.", "The remaining notes are on the crystal's structure and ground state.", "The crystal's relaxation moved far from the starting structure."]}, "run_times": {"this_property": ["Drawing of randomly displaced supercells: 5 s on 4 vCPUs (Intel Xeon).", "r²SCAN+U single point, 40 runs (spin-polarised): from 51 s (156 atoms, 2 k-points) to 5.8 min (260 atoms, 4 k-points) on 16 vCPUs (AMD EPYC), summing to 90 min.", "PBEsol+U single point, 3 runs (52 atoms, spin-polarised): from 18 s (16 k-points) to 46 s (72 k-points) on 16 vCPUs (AMD EPYC), summing to 82 s.", "PBEsol+U search for the lowest filling of the orbitals (52 atoms, 6 k-points, spin-polarised, light settings): 41 s on 4 vCPUs (AMD EPYC).", "PBEsol+U relaxation (52 atoms, 16 k-points, spin-polarised, 6 steps): 36 s on 16 vCPUs (AMD EPYC).", "PBEsol+U single point with band energies, 3 runs (52 atoms, 72 k-points, spin-polarised): from 69 s (bands at 9 k-points) to 2.3 min (bands at 70 k-points) on 16 vCPUs (AMD EPYC), summing to 5.2 min.", "PBEsol+U DFPT permittivity and Born charges with their ground state (52 atoms, 24 k-points, 96-point k-mesh for the field's response in a reduced basis, spin-polarised): 12 min on 32 vCPUs (AMD EPYC).", "phono3py and FourPhonon, phonon Boltzmann transport with three-phonon scattering and randomly sampled four-phonon processes, after a fit of force constants to given forces (26 atoms, 225 three-phonon q-points): 8.2 min on 16 vCPUs (AMD EPYC).", "Together these used 35 vCPU-hours."]}}